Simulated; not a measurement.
{"formula": "Ti3Ta2Nb2", "space_group": "C2/m", "property": "relaxed structure and formation energy", "method": {"name": "r²SCAN", "program": "dft", "known_error": "On alloys and other crystals with few anions or none in our tests, it missed measured formation enthalpies by 0.05 eV per atom and volumes by 1.5% on average. Its competing phases and elements may have used any of our builds. Put on one zero, their energies agreed within 0.13 meV per atom in nine of ten, but about one magnetic run in fifty ended in another state."}, "notes": ["A learned potential took the relaxation's first steps, and DFT finished it. No distortion of lower symmetry was looked for, except any that an order of spins or orbitals brings, so the crystal may be unstable against one.", "The values with spin–orbit coupling rest on a further run, with no atom moved and the spins started along c. All the others leave it out.", "The hull is built from a list of measured and predicted phases of these elements, in the same method. Most of those were relaxed by a learned potential and then loosely by DFT, which in a few left the potential's cell as it was.", "In our tests the cohesive energies of 22 transition metals missed by 0.4 eV per atom on average, and a compound carries its elements' errors in proportion.", "The states at the Fermi level are averaged over about 0.1 eV.", "A label such as Ti1 counts that element's sites, in the structure's order.", "The formation energy is relative to ω-Ti (lower in r²SCAN than its usual form), bcc Ta and bcc Nb.", "Our list of phases has no other structure of this formula, so none was compared.", "r²SCAN can give a metal moments that are too large, or that the real one lacks, and can choose the wrong order."], "caution": "Some of these results are doubtful; see the notes after them.", "structure": {"cell": {"a": 10.304, "b": 3.302, "c": 7.4, "beta": 98.82}, "sites": [["Ti", "2a", 0, 0, 0], ["Ti", "4i", 0.2838, 0, 0.8558], ["Ta", "4i", 0.4348, 0, 0.2886], ["Nb", "4i", 0.1463, 0, 0.4318]], "relaxed_in": "r²SCAN", "before_relaxation": {"source": "a calculated one from the Alexandria database", "space_group": "C2/m", "cell": {"a": 10.245, "b": 3.32, "c": 7.393, "beta": 98.47}, "sites": [["Ti", "2a", 0, 0, 0], ["Ti", "4i", 0.2812, 0, 0.8561], ["Ta", "4i", 0.4352, 0, 0.2855], ["Nb", "4i", 0.1457, 0, 0.4299]]}}, "values": {"formation_energy_eV_per_atom": 0.052, "energy_above_hull_meV_per_atom": 55, "cohesive_energy_eV_per_atom": 6.07, "band_gap_eV": 0.0, "states_at_fermi_level_per_eV_per_atom": 1.24, "unenhanced_sommerfeld_coefficient_mJ_per_K2_per_mol_of_atoms": 2.93, "density_g_per_cm3": 9.23, "volume_Å3_per_atom": 17.77, "magnetic_order": "antiferromagnetic", "kind_of_order_is_decided_in_this_method": true, "net_moment_μB_per_formula_unit": 0.0, "formation_energy_with_spin_orbit_eV_per_atom": 0.048, "band_gap_with_spin_orbit_eV": 0.0, "states_at_fermi_level_with_spin_orbit_per_eV_per_atom": 1.25, "dimensions_of_bonding": 3, "is_polar": false, "nearest_neighbours_Å": {"Nb–Nb": 2.77, "Ta–Nb": 2.81, "Ti–Ti": 2.85}, "neighbours": {"Ti1": "8 Ti (4 at 2.85, 2 at 3.26 and 2 at 3.30 Å), 4 Ta at 2.86 Å and 2 Nb at 3.32 Å", "Ti2": "7 Ti (4 at 2.85 to 2.87 and 3 at 3.26 to 3.30 Å), 4 Ta (2 at 2.86, 1 at 3.24 and 1 at 3.34 Å) and 3 Nb (2 at 2.87 and 1 at 3.24 Å)", "Ta": "5 Nb (2 at 2.81, 2 at 2.87 and 1 at 3.30 Å), 6 Ti (4 at 2.86, 1 at 3.24 and 1 at 3.34 Å) and 3 Ta (1 at 3.21 and 2 at 3.30 Å)", "Nb": "5 Nb (2 at 2.77, 2 at 3.30 and 1 at 3.32 Å), 5 Ta (2 at 2.81, 2 at 2.87 and 1 at 3.30 Å) and 4 Ti (2 at 2.87, 1 at 3.24 and 1 at 3.32 Å)"}, "lowest_mixture_of_other_formulas": [{"formula": "Ta2Nb3", "space_group": "C2/m", "share_of_atoms": 0.476, "formation_energy_eV_per_atom": -0.005, "structure_is_by_analogy": true}, {"formula": "Ti", "share_of_atoms": 0.429}, {"formula": "Ta", "space_group": "P-42_1m", "share_of_atoms": 0.095, "formation_energy_eV_per_atom": -0.01, "lies_below_the_elements_reference": true, "structure_is_from": "the Materials Project"}], "energy_above_that_mixture_meV_per_atom": 55}, "notes_on_the_results": {"notes": ["In its magnetic order, a distortion strains the crystal by up to 1.3%, which is averaged out in the structure that is given."]}, "run_times": {"relaxation_and_ground_state": ["The learned potential PET-MAD, first guess at the structure, which DFT may not use (7 atoms): 25 s on 4 vCPUs (Intel Xeon).", "r²SCAN single point, 5 runs (7 atoms): from 16 s (80 k-points, spin-polarised) to 49 s (324 k-points, spin-polarised, light settings) on 4 vCPUs, summing to 2.5 min.", "r²SCAN single point, 16 runs (spin-polarised): from 10 s (14 atoms, 162 k-points, light settings) to 54 s (14 atoms, 432 k-points) on 16 vCPUs, summing to 6.2 min.", "r²SCAN relaxation, 4 runs (spin-polarised): from 27 s (7 atoms, 384 k-points, 7 steps) to 32 s (14 atoms, 168 k-points, 6 steps) on 16 vCPUs (AMD EPYC), summing to 2.0 min.", "r²SCAN single point with band energies (14 atoms, 432 k-points, bands at 466 k-points, spin-polarised): 81 s on 16 vCPUs (AMD EPYC).", "r²SCAN single point with density of states (14 atoms, 90 k-points, 720-point k-mesh for the density of states, spin-polarised): 27 s on 16 vCPUs (AMD EPYC).", "r²SCAN+SOC single point with density of states (14 atoms, 90 k-points, 720-point k-mesh for the density of states): 2.9 min on 16 vCPUs (AMD EPYC).", "Together these used 3.6 vCPU-hours."]}}